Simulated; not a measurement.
{"formula": "P2O5", "space_group": "Fdd2", "property": "Seebeck coefficient against doping and temperature", "of": {"carriers": "electrons"}, "method": {"name": "Boltzmann equation at a constant relaxation time, on HSE06's bands with spin–orbit coupling, as our own script fitted them to its levels and r²SCAN's", "program": "The DFT code and BoltzTraP2 26.3.1", "known_error": "In our only tests with gaps over 1 eV in r²SCAN, on three oxides and TiCoSb, whose gaps reach 2.2 eV, it fell short of all 14 measured coefficients, typically by a third. Our checks add no k-points between the lines that a note describes, so a value can occasionally be off by several times what they show, above all where many bands cross near an edge, as in a supercell."}, "notes": ["Each mass is that of one parabolic band with as many electrons and the same conductivity or Seebeck coefficient.", "The values without an axis are for grains of all orientations side by side.", "While one sign of carrier conducts, the coefficient depends on how the relaxation time changes with energy, and not on its length. The second set of values has scattering in proportion to the density of states, which in doped crystals missed measurements by more, nearly always falling short, and sometimes had the wrong sign.", "The highest power factor is sought among the dopings of 10¹⁷ to 10²¹ per cm³ that give the coefficient the carriers' own sign, and leave the Fermi level within 0.5 eV of the gap.", "Doping only moves the Fermi level in the static crystal's bands, which is crude at 10²¹ per cm³. Phonon drag and polarons are left out, and whether the crystal can be so doped or so heated isn't calculated.", "The remaining notes are on the crystal's structure and ground state.", "A real form can lie above another if it is made at high pressure or temperature. DFT can also misrank two forms, as r²SCAN puts rutile above anatase, and hcp Co above bcc.", "The gap in r²SCAN is typically 20 to 30% too narrow, by our tests."], "caution": "Some of these results are doubtful; see the notes after them.", "structure": {"cell": {"a": 8.137, "b": 16.367, "c": 5.32}, "sites": [["P", "16b", 0.0802, 0.0753, 0], ["O", "8a", 0, 0, 0.1431], ["O", "16b", 0.0709, 0.3637, 0.4746], ["O", "16b", 0.0842, 0.3062, 0.0188]], "relaxed_in": "r²SCAN", "starting_structure": "a measured one from the Crystallography Open Database"}, "values": {"net_doping_per_cm3": [1e+18, 1e+19, 1e+20, 1e+21], "seebeck_coefficient_microvolt_per_K": {"300 K": [-413, -222, -73, null], "600 K": [-504, -308, -132, null], "900 K": [-558, -361, -175, null]}, "seebeck_coefficient_with_scattering_by_density_of_states_microvolt_per_K": {"300 K": [-368, -180, -48, null], "600 K": [-456, -261, -93, null], "900 K": [-507, -310, -130, null]}, "seebeck_coefficient_by_axis_microvolt_per_K": {"a": {"300 K": [-413, -222, -73, null], "600 K": [-504, -308, -132, null], "900 K": [-558, -361, -175, null]}, "b": {"300 K": [-414, -223, -74, null], "600 K": [-505, -310, -134, null], "900 K": [-560, -363, -178, null]}, "c": {"300 K": [-412, -221, -72, null], "600 K": [-502, -306, -129, null], "900 K": [-554, -356, -170, null]}}, "conductivity_over_relaxation_time_1e18_per_ohm_m_s": {"300 K": [0.053, 0.52, 5.0, null], "600 K": [0.051, 0.51, 4.9, null], "900 K": [0.049, 0.49, 4.8, null]}, "conductivity_over_relaxation_time_by_axis_1e18_per_ohm_m_s": {"a": {"300 K": [0.056, 0.56, 5.4, null], "600 K": [0.055, 0.54, 5.3, null], "900 K": [0.053, 0.53, 5.1, null]}, "b": {"300 K": [0.063, 0.62, 6.1, null], "600 K": [0.061, 0.61, 6.0, null], "900 K": [0.06, 0.6, 5.9, null]}, "c": {"300 K": [0.039, 0.39, 3.7, null], "600 K": [0.037, 0.37, 3.6, null], "900 K": [0.036, 0.35, 3.4, null]}}, "fermi_level_above_the_conduction_band_bottom_eV": {"300 K": [-0.06, 0.01, 0.14, null], "600 K": [-0.17, -0.05, 0.12, null], "900 K": [-0.31, -0.13, 0.09, null]}, "conductivity_mass_in_electron_masses": {"300 K": [0.54, 0.54, 0.56, null], "600 K": [0.55, 0.55, 0.57, null], "900 K": [0.57, 0.57, 0.59, null]}, "seebeck_mass_in_electron_masses": {"300 K": [0.54, 0.54, 0.55, null], "600 K": [0.54, 0.54, 0.55, null], "900 K": [0.55, 0.55, 0.55, null]}, "highest_power_factor_over_relaxation_time_1e10_W_per_m_K2_s": {"300 K": 3.1, "600 K": 8.6, "900 K": 15}, "doping_at_that_power_factor_per_cm3": {"300 K": 3e+19, "600 K": 1e+20, "900 K": 2e+20}, "seebeck_coefficient_at_that_power_factor_microvolt_per_K": {"300 K": -132, "600 K": -134, "900 K": -136}, "gap_of_these_bands_eV": 7.62}, "ground_state": {"method": "r²SCAN", "program": "dft", "energy_above_hull_meV_per_atom": 7, "magnetic_order": "none"}, "notes_on_the_results": {"notes": ["The bands are r²SCAN's, corrected by a fit to HSE06's own levels at 47 k-points. Near the edges the fit misses a point that is left out of it by about 2 meV, on average.", "The bands have a gap of 7.62 eV, against a gap of 6.42 eV in r²SCAN with spin–orbit coupling.", "Within 0.3 eV of their bottom, the conduction bands have minima at Γ (one valley).", "The sums count the calculated bands' states within 1.2 eV of the band edges, with BoltzTraP2's limit on the Fermi function's argument (fd._FD_XMAX) set to 60. For the second set, our script finds the mean squared velocity at each energy in bins of 0.005 meV, on up to eight randomly shifted k-meshes.", "BoltzTraP2 interpolated the bands from 405 k-points that symmetry leaves distinct, and misses further points near the edges by about 1 meV. The crystal's lattice planes lie up to 8.2 Å apart, so each k-point near a band edge was put on a line of 16 across the zone, at right angles to those planes. As a check, the sums were repeated with lines of half as many, and with a Fourier series that is smoother from one line to the next, each time with other random shifts. That changes the given tables of Seebeck coefficients and conductivities by 5% or less, with a coefficient's size taken as at least 86 μV/K and at most 500.", "A null Seebeck coefficient at one doping is where the Fermi level would lie over 0.5 eV beyond the gap, which wasn't calculated.", "The remaining notes are on the crystal's structure and ground state.", "The crystal lies 7 meV per atom above another structure of this formula, a measured one (COD 2003536) in space group Pnma, whose strongest bonds, judged by their lengths, form layers."]}, "run_times": {"this_property": ["r²SCAN+SOC single point with band energies, 6 runs (14 atoms, 48 k-points): from 11 s (bands at 11 k-points) to 2.5 min (bands at 148 k-points) on 16 vCPUs, summing to 6.4 min.", "Gaussian-process model of a hybrid's correction to the bands, 3 runs: 1 to 2 s each on 4 vCPUs (Intel Xeon), summing to 5 s.", "HSE06+SOC single point with band energies, 2 runs (14 atoms, 32 k-points, light settings): 2.3 min (bands at 16 k-points) and 3.2 min (bands at 20 k-points) on 16 vCPUs (AMD EPYC).", "BoltzTraP2, band interpolation and Boltzmann transport, 3 runs (14 atoms, 20 bands): from 31 s to 41 s (both of those: 405 irreducible k-points) on 4 vCPUs (AMD EPYC), summing to 1.8 min.", "BoltzTraP2, band interpolation and search for valleys (14 atoms, 20 bands, 114 irreducible k-points): 4 s on 4 vCPUs (AMD EPYC).", "Together these used 3.3 vCPU-hours."]}}